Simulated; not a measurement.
{"formula": "Yb2ScNbO6", "space_group": "Fm-3m", "property": "a calculation that gave no result", "of": {"calculation": "an absorption spectrum with spin–orbit coupling", "settings": {"gap": "HSE06", "wavelength": 589, "thickness": 500}}, "method": {"name": "an absorption spectrum with spin–orbit coupling, for the crystal as relaxed in r²SCAN", "program": "dft"}, "notes": ["The remaining notes are on the crystal's structure and ground state.", "r²SCAN binds trivalent Yb too weakly, by about 0.6 eV for each Yb atom beyond its usual error, and divalent YbCl₂ by 0.4, in our tests against measurement. It also puts Yb's filled 4f levels too high, which narrows the gap of a compound of divalent Yb or closes it.", "The ground state's two gaps alone don't show whether spin–orbit coupling has inverted the bands.", "With spin–orbit coupling a gap in r²SCAN is usually too narrow, unless the bands are inverted, so it needn't be nearer the real one than the gap without."], "caution": "The crystal's structure or ground state is in some doubt; see the notes after the results.", "structure": {"cell": {"a": 8.001}, "sites": [["Yb", "8c", 0.25, 0.25, 0.25], ["Sc", "4a", 0, 0, 0], ["Nb", "4b", 0.5, 0.5, 0.5], ["O", "24e", 0.2543, 0, 0]], "relaxed_in": "r²SCAN", "starting_structure": "a calculated one from the Alexandria database"}, "ground_state": {"method": "r²SCAN", "program": "dft", "energy_above_hull_meV_per_atom": 218, "magnetic_order": "none"}, "notes_on_the_results": {"notes": ["With spin–orbit coupling r²SCAN's bands have no gap, against 0.17 eV without it, and a metal's spectrum with the coupling hasn't been set up here.", "The remaining notes are on the crystal's structure and ground state.", "Another structure of this formula, one built by analogy with a form of Ca₂ScNbO₆, in space group P2_1/c, lies 197 meV per atom below the crystal.", "In r²SCAN, a gap as narrow as this crystal's is often half the real one, or less."]}, "run_times": {"this_calculation": ["r²SCAN single point (10 atoms, 4×4×4 k-mesh): 6 s on 4 vCPUs (Intel Xeon).", "r²SCAN+SOC single point with band energies (10 atoms, 5×5×5 k-mesh, with a search for the band edges over many further k-points): 12 s on 16 vCPUs (Intel Xeon).", "Together these used 3.6 vCPU-minutes."]}}